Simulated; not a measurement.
{"formula": "Bi4In2S9", "space_group": "P-3c1", "property": "surface energy and band edges", "of": {"face": "(0 1 -1 2)", "termination": "half a plane of S, with Bi2In at 0.98 Å beneath it as cut"}, "method": {"name": "r²SCAN+rVV10 on a slab", "program": "dft"}, "notes": ["The cut leaves half of one plane on each side, and a face that ends in a whole plane can have very different values.", "The cut breaks 11.8 Bi–S (2.75 to 2.90 Å) and 3.9 In–S (2.68 Å) bonds per nm², for the two new faces together.", "The slab is bare and stoichiometric. A learned potential (PET-OMat) chose its cut and starting positions, from which r²SCAN+rVV10 relaxed it.", "The values leave out spin–orbit coupling.", "The remaining notes are on the crystal's structure and ground state.", "The ground state's band edges weren't searched for again with spin–orbit coupling, so its gap with that may be too wide. The ground state's two gaps alone don't show whether spin–orbit coupling has inverted the bands.", "Without spin–orbit coupling, the gap in r²SCAN+rVV10 of a compound of Pb, Bi or Po can be far wider than the real one, as it is in PbTe and Bi₂Te₃.", "With spin–orbit coupling a gap in r²SCAN+rVV10 is usually too narrow, unless the bands are inverted, so it needn't be nearer the real one than the gap without."], "caution": "Some of these results are doubtful; see the notes after them.", "structure": {"cell": {"a": 6.896, "c": 18.559}, "sites": [["Bi", "4d", "1/3", "2/3", 0.02], ["Bi", "4d", "1/3", "2/3", 0.3137], ["In", "4c", 0, 0, 0.1509], ["S", "6f", 0.2833, 0, 0.25], ["S", "12g", 0.0316, 0.348, 0.9142]], "relaxed_in": "r²SCAN+rVV10", "starting_structure": "a calculated one from the Alexandria database", "slab": {"atoms": 90, "thickness_A": 15.1, "surface_cell": {"a": 6.9, "b": 22.07, "gamma": 90.0}}}, "values": {"surface_energy_J_per_m2": null, "ionisation_energy_eV": null, "electron_affinity_eV": null}, "ground_state": {"method": "r²SCAN+rVV10", "program": "dft", "energy_above_hull_meV_per_atom": 69, "magnetic_order": "none"}, "notes_on_the_results": {"notes": ["More than 3.5 Å below the face, neighbouring atoms move 1.4 Å against each other as the slab relaxes, so it may no longer be a piece of this crystal. So its figures are unreliable, and none is given as a value."], "on_the_method": {"known_error": "None applies, since it gives no value."}}, "run_times": {"this_property": ["The learned potential PET-OMat, first guess at the structure, which DFT may not use (30 atoms): 9 s on 4 vCPUs (Intel Xeon).", "The learned potential PET-OMat, screening and relaxations of candidate slabs, 4 runs: from 2.4 min (at most 128 atoms, 1 face) to 7.0 min (at most 128 atoms, 13 faces) on 16 vCPUs (AMD EPYC), summing to 17 min.", "r²SCAN+rVV10 single point, 12 runs: from 11 s (30 atoms, 25 k-points, cell with vacuum) to 2.1 min (120 atoms, 10 k-points, cell with vacuum) on 16 vCPUs (AMD EPYC), summing to 10 min.", "r²SCAN+rVV10 single point, 2 runs (30 atoms, 9 k-points, cell with vacuum): 18 to 27 s each on 4 vCPUs (AMD EPYC).", "r²SCAN+rVV10 single point, 3 runs (30 atoms): from 19 s (50 k-points) to 2.5 min (70 k-points) on 4 vCPUs, summing to 4.6 min.", "r²SCAN+rVV10 relaxation in a fixed cell, 8 runs (cell with vacuum): from 16 s (30 atoms, 16 k-points, 6 steps) to 3.0 min (90 atoms, 4 k-points, 15 steps) on 16 vCPUs (AMD EPYC), summing to 10 min.", "r²SCAN+rVV10 single point with band energies, 4 runs: from 10 s (30 atoms, 36 k-points, bands at 1 k-point) to 2.9 min (120 atoms, 10 k-points, bands at 10 k-points, cell with vacuum) on 16 vCPUs (AMD EPYC), summing to 4.5 min.", "HSE06 single point (30 atoms, 36 k-points): 38 s on 32 vCPUs (AMD EPYC).", "HSE06 single point, 3 runs (cell with vacuum): from 43 s (30 atoms, 9 k-points) to 6.9 min (90 atoms, 3 k-points) on 16 vCPUs (AMD EPYC), summing to 8.6 min.", "Together these used 14 vCPU-hours.", "These runs were for 5 cuts of its faces together."]}}